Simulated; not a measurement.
{"formula": "Am5Tc2O12", "space_group": "C2/m", "property": "magnetic ground state among collinear orders", "method": {"name": "r²SCAN", "program": "dft", "known_error": "On compounds of Ce, Yb and the actinides in our tests, it told rightly whether a magnet has a net moment or is an antiferromagnet in 29 of 41, and gave moments to 30 of 43 that have no magnetic order."}, "notes": ["The moments are spins alone, and a site's is that within a sphere whose radius is about 0.4 of its atom's shortest bond. That holds only a third to three quarters of a 4d or 5d ion's spin.", "A label such as Am1 counts that element's sites, in the structure's order.", "The values with spin–orbit coupling rest on a further run, with no atom moved and the spins started along c. All the others leave it out.", "The polarisation is averaged over about 0.1 eV.", "Nearly all the compounds of Am from which the hull is built are copies of like elements' compounds, so a missing competing phase is likelier than usual.", "A partly filled 5f shell has several states in r²SCAN, and a calculation can end in one that is up to 0.1 eV per atom above the lowest, with another gap and another ranking of the magnetic orders. In our tests against measurement, r²SCAN bound trivalent americium too weakly, by about 0.8 eV for each Am atom, and tetravalent by 0.4. So it can make americium divalent where it really isn't.", "The moments on americium are the spins alone, without the orbital moment. In trivalent americium, the usual kind, the orbital moment cancels the spin, so americium may really have no moment.", "The fillings of the 5f orbitals in these states weren't compared, so some of the difference between them may not be a coupling of the spins.", "Without a U, r²SCAN can turn an insulating oxide or halide with moments into a metal.", "r²SCAN can give a metal moments that are too large, or that the real one lacks, and can choose the wrong order."], "caution": "Some of these results are doubtful; see the notes after them.", "structure": {"cell": {"a": 12.709, "b": 5.731, "c": 7.65, "beta": 107.84}, "sites": [["Am", "2a", 0, 0, 0], ["Am", "4i", 0.3097, 0, 0.1489], ["Am", "4i", 0.3148, 0, 0.6657], ["Tc", "4h", 0, 0.2199, 0.5], ["O", "4i", -0.0003, 0, 0.6978], ["O", "4i", 0.499, 0, 0.328], ["O", "8j", 0.1536, 0.2513, 0.0743], ["O", "8j", 0.1645, 0.2564, 0.5832]], "relaxed_in": "r²SCAN", "starting_structure": "a guess, made by putting other elements into another crystal's structure, with its cell estimated from like compounds, by learned potentials and a fit to DFT's volumes"}, "values": {"magnetic_order": "ferrimagnetic", "kind_of_order_is_decided_in_this_method": true, "net_moment_μB_per_formula_unit": 29.0, "magnetisation_T": 1.27, "site_moments_μB": {"Am1": 5.28, "Am2": 5.34, "Am3": 5.29, "Tc": [1.18, -1.14], "O3": -0.09, "O4": [0.02, -0.12]}, "spin_polarisation_at_fermi_level_percent": 100, "whole_band_gap_of_the_insulating_spin_eV": 1.79, "with_spin_orbit": {"sizes_of_spin_moments_μB": {"Am": 5.11, "Tc": 1.16}, "net_spin_moment_μB_per_formula_unit": 28.18}, "without_it_on_the_same_k_points": {"sizes_of_spin_moments_μB": {"Am": 5.31, "Tc": 1.16}, "net_spin_moment_μB_per_formula_unit": 29.0}, "list_of_orders": [{"order": "the ground state's order (spins opposed in all of the Tc–Tc pairs at 2.40 Å, all at 3.27 Å, none of the Am2–Am2 pairs at 3.68 Å, none of the Am2–Am3 pairs at 3.74 Å, none of the Am3–Am3 pairs at 3.86 Å, half of the Am3–Tc pairs at 4.02 Å, half of the Am1–Tc pairs at 4.04 Å and none of the Am2–Am3 pairs at 4.52 Å)", "energy_meV_per_magnetic_atom": -60}, {"order": "spins opposed in all of the Tc–Tc pairs at 2.40 Å, all at 3.27 Å, none of the Am2–Am2 pairs at 3.68 Å, none of the Am2–Am3 pairs at 3.74 Å, all of the Am3–Am3 pairs at 3.86 Å, half of the Am3–Tc pairs at 4.02 Å, half of the Am1–Tc pairs at 4.04 Å and none of the Am2–Am3 pairs at 4.52 Å", "energy_meV_per_magnetic_atom": -53}, {"order": "spins opposed in all of the Tc–Tc pairs at 2.40 Å, all at 3.27 Å, all of the Am2–Am2 pairs at 3.68 Å, 2/3 of the Am2–Am3 pairs at 3.74 Å, none of the Am3–Am3 pairs at 3.86 Å, half of the Am3–Tc pairs at 4.02 Å, half of the Am1–Tc pairs at 4.04 Å and none of the Am2–Am3 pairs at 4.52 Å", "energy_meV_per_magnetic_atom": -48}, {"order": "spins opposed in none of the Tc–Tc pairs at 2.40 Å, all at 3.27 Å, half of the Am2–Am2 pairs at 3.68 Å, 1/3 of the Am2–Am3 pairs at 3.74 Å, half of the Am3–Am3 pairs at 3.86 Å, all of the Am3–Tc pairs at 4.02 Å, all of the Am1–Tc pairs at 4.04 Å and all of the Am2–Am3 pairs at 4.52 Å (0.5 μB on Tc)", "energy_meV_per_magnetic_atom": -7.6}, {"order": "Am opposed to Tc (spins opposed in none of the Tc–Tc pairs at 2.40 Å, none at 3.27 Å, none of the Am2–Am2 pairs at 3.68 Å, none of the Am2–Am3 pairs at 3.74 Å, none of the Am3–Am3 pairs at 3.86 Å, all of the Am3–Tc pairs at 4.02 Å, all of the Am1–Tc pairs at 4.04 Å and none of the Am2–Am3 pairs at 4.52 Å) (0.5 μB on Tc)", "energy_meV_per_magnetic_atom": -0.3}, {"order": "parallel spins (0.5 μB on Tc)", "energy_meV_per_magnetic_atom": 0}]}, "ground_state": {"method": "r²SCAN", "program": "dft", "energy_above_hull_meV_per_atom": 2}, "notes_on_the_results": {"notes": ["By their coarse meshes of k-points, the list's energies can be several meV off.", "Spins are opposed in all of the Tc–Tc pairs at 2.52 Å and in all at 3.21 Å. The pairs that O bridges at over 140° are Am–O–Tc at 4.03 Å (140°), half opposed; and Am–O–Am at 4.54 Å (148°), all parallel.", "This is the lowest state found from 48 collinear starts. The list's distances and energies, per Am or Tc atom, are from rougher runs with fewer k-points, on the structure relaxed from parallel spins. With the two compared states relaxed and with the full k-points, this state lies 74 meV per Am or Tc atom below parallel spins. The list leaves out further states, from −48 up.", "In its magnetic order, a distortion shifts atoms by up to 0.01 Å, which is averaged out in the structure that is given. Before that averaging, Am3 has 7 O at 2.32 to 2.44 Å.", "It is a half-metal, with its gap in the minority spin. r²SCAN puts the filled 5f levels of americium too high and the empty ones too low, which can close a gap, and then makes its magnetic order and spin polarisation unreliable.", "Spin–orbit coupling takes the ground state's density of states at the Fermi level from 0.41 to 0.60 per eV per atom. So large a change may come from a sharp peak, and is then unreliable."]}}